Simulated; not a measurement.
{"material": "A free film of monoclinic (P2₁/c) ZrO2 with (001) faces, 6 layers of cations thick, in a 2×1 cell, at its crystal's own lattice, bare, doped with 1 × (2 Ga for Zr and 1 O vacancy) in the cell", "series": ["A free film of ZrO2, 6 layers of cations thick, with 4 in each, at its crystal's own lattice, doped with 1 × (2 Ga for Zr and 1 O vacancy) in the cell. What changes is the phase and its face.", "A free film of monoclinic (P2₁/c) ZrO2 with (001) faces, 6 layers of cations thick, in a 2×1 cell, at its crystal's own lattice, bare, doped with 1 × (a dopant's neutral group) in the cell. What changes is the dopant.", "A free film of a compound in the phase monoclinic (P2₁/c) with (001) faces, 6 layers of cations thick, in a 2×1 cell, at its crystal's own lattice, bare, doped with 1 × (2 Ga for the host's cation and 1 O vacancy) in the cell. What changes is the compound."], "method": "Plane-wave PAW DFT in VASP 6.6.1, with static nuclei and a 600 eV cutoff, on a neutral periodic film of Zr22Ga2O47 with 14 Å of vacuum and a dipole correction. It was cut from the crystal's r²SCAN+rVV10 structure (indexed on a cell of 5.130, 5.234 and 5.291 Å at 90.0°, 99.1° and 90.0°), with a face of 10.259 × 5.234 Å at 90.0°. Energies are on a 1×2 k-mesh that is shifted off Γ. Levels are on a 1×2 one with Γ, which can miss a band's edge, and so are HSE06's energies, as differences from r²SCAN+rVV10's. One-shot HSE06 is HSE06's energy and levels on r²SCAN+rVV10's orbitals, without self-consistency. There is no vibrational energy, substrate or electrode. The cell has 24 cation sites, 4 in each layer, so the dopants aren't dilute. At each depth the learned potential PET-MAD, with an electrostatic term of ours, searched their sites and surroundings, from the undoped film's r²SCAN+rVV10 structure. The dopants stay in the named layers of cations, or for an anion beside them, and anything that only balances their charge may lie about a layer further. The middle is only 2 layers under a face's, so it isn't the bulk. It is both central layers, which dopants may share, so the sign of the vacuum's step there can depend on which the search took. r²SCAN+rVV10 relaxed the lowest few, with every atom free and steps from PET-MAD, and the other functionals' values are single points on the lowest that keeps the phase, or failing that the lowest. For the solution energy the undoped film takes up 2 cations of β-Ga2O3 and gives off 2 cations of monoclinic ZrO2. By our own mark, a doped film keeps its phase if the bonds of the half of its cations that lie furthest from the dopants are, as vectors, within 0.16 Å of the undoped film's on average.", "known_errors": ["r²SCAN+rVV10's segregation energies, against 4 estimated from annealed surfaces (Y in ZrO2 and Al2O3, Ca in MgO and Mg in Al2O3): 143% off on average (our mark is 50%), and 3 are too large in size; 4 of 4 have the right sign. This missed our marks. Their trends across dopants, and the solution energies, are unchecked.", "The crystals' ionisation energies in HSE06, one-shot or self-consistent, against 9 from photoemission on oxides and GaN: 7% off on average (our mark is 10%), and 3 are too large in size; the changes between them are 71% off (mark 50%), and 24 of 27 go the right way. This missed our marks.", "A search with twice the effort, from another seed, found a lower form, by over 0.05 eV a cell, in 3 of 35 of the dopants' depths that keep their phase. The largest gain was 1.05 eV a cell, or 70% of their mean solution energy.", "In PBEsol, Quantum ESPRESSO's energies for each area differ from VASP's by 1.1% on average, in 82 of our bare films.", "On average over the 319 of our bare ZrO2 films that had both, one-shot HSE06 differs from self-consistent HSE06 by 0.2% in the energy for each area, +0.05 eV (+0.6%) in the ionisation energy and +0.12 eV (+2.4%) in the gap.", "A dopant's own empty level may be further off. One-shot gaps are wider than self-consistent ones by 10% in TiO2, 32% in CeO2, and within 5% of them in our other compounds that had both.", "A doped film often has several nearly tied forms, and which is lowest can change the vacuum's step by 1 eV, or as much as its whole size."], "doubts": ["Some of these results are doubtful; see the notes after them."], "thickness_at_the_crystal's_density_nm": 1.57, "segregation_energy_eV_per_Ga": {"about": "The film's energy with the dopants there, over that with them in its middle.", "in the top layer": {"r²SCAN+rVV10": -0.954, "r²SCAN": -0.929, "PBEsol": -0.872, "LDA": -0.943, "one-shot HSE06": -0.921, "methods_agree_on_the_sign": "yes"}, "in the second layer": {"r²SCAN+rVV10": -0.263, "r²SCAN": -0.305, "PBEsol": -0.262, "LDA": -0.229, "one-shot HSE06": -0.36, "methods_agree_on_the_sign": "yes"}}, "about_the_edges": "Against the vacuum beside each face. The film's own edges are its last filled and first empty levels, wherever in the film they lie.", "the_undoped_film's_own_edges_eV": {"r²SCAN+rVV10": {"top": {"ionisation_energy": 8.11, "electron_affinity": 3.84}, "bottom": {"ionisation_energy": 8.11, "electron_affinity": 3.84}, "gap": 4.27}, "one-shot HSE06": {"top": {"ionisation_energy": 8.86, "electron_affinity": 3.36}, "bottom": {"ionisation_energy": 8.87, "electron_affinity": 3.37}, "gap": 5.5}}, "about_the_sites": "Coordinations are Hoppe's effective ones, with their weighted bond lengths, and charges are Bader's. A vacancy's place is the undoped film's O site that is left over when the others are paired with the doped film's anions. Those often move so that two or more sites share the vacancy, and another of them, a few Å away, could then as well have been given.", "with_the_dopants": {"in the top layer": {"search": "PET-MAD relaxed 807 starts, of which 0 left the phase, and r²SCAN+rVV10 relaxed 3. Of PET-MAD's starts, 11 came from the forms that like dopants or hosts take. The others ended +0.01 and +0.04 eV from this one.", "r²SCAN+rVV10_change_in_the_bonds_far_from_them_A": 0.01, "that_change_in_each_layer_from_the_top_A": [0.44, 0.21, 0.06, 0.02, 0.01, 0.01], "solution_energy_eV_per_Ga": {"r²SCAN+rVV10": 0.0, "r²SCAN": 0.0, "PBEsol": 0.012, "LDA": 0.018, "one-shot HSE06": 0.013, "methods_agree_on_the_sign": "too close to tell"}, "change_from_the_undoped_film_in_the_top's_vacuum_over_the_bottom's_eV": {"r²SCAN+rVV10": -0.03, "r²SCAN": -0.03, "PBEsol": -0.01, "LDA": -0.01}, "the_film's_own_edges_eV": {"r²SCAN+rVV10": {"top": {"ionisation_energy": 7.86, "electron_affinity": 3.83}, "bottom": {"ionisation_energy": 7.89, "electron_affinity": 3.86}, "gap": 4.04}, "one-shot HSE06": {"top": {"ionisation_energy": 8.67, "electron_affinity": 3.4}, "bottom": {"ionisation_energy": 8.7, "electron_affinity": 3.43}, "gap": 5.27}}, "r²SCAN+rVV10_sites": [{"what": "Ga", "depth_under_the_top_layer_A": 0.06, "coordination": 3.9, "bond_A": 1.868, "bader_charge_e": 1.89}, {"what": "Ga", "depth_under_the_top_layer_A": 0.3, "distances_to_those_before_A": [3.57], "coordination": 4.8, "bond_A": 1.958, "bader_charge_e": 1.93}, {"what": "O vacancy", "depth_under_the_top_layer_A": -1.19, "distances_to_those_before_A": [2.25, 2.32]}]}, "in the second layer": {"search": "PET-MAD relaxed 823 starts, of which 28 left the phase, and r²SCAN+rVV10 relaxed 4. Of PET-MAD's starts, 27 came from the forms that like dopants or hosts take. The others ended -0.28 (out of the phase), +0.08 and +0.11 eV from this one.", "r²SCAN+rVV10_change_in_the_bonds_far_from_them_A": 0.05, "that_change_in_each_layer_from_the_top_A": [0.31, 0.65, 0.33, 0.08, 0.04, 0.03], "solution_energy_eV_per_Ga": {"r²SCAN+rVV10": 0.691, "r²SCAN": 0.623, "PBEsol": 0.622, "LDA": 0.732, "one-shot HSE06": 0.575, "methods_agree_on_the_sign": "yes"}, "change_from_the_undoped_film_in_the_top's_vacuum_over_the_bottom's_eV": {"PBEsol": 0.33, "LDA": 0.32}, "the_film's_own_edges_eV": {"r²SCAN+rVV10": {"top": {"ionisation_energy": 8.13, "electron_affinity": 4.09}, "bottom": {"ionisation_energy": 7.79, "electron_affinity": 3.75}, "gap": 4.04}, "one-shot HSE06": {"top": {"ionisation_energy": 8.89, "electron_affinity": 3.61}, "bottom": {"ionisation_energy": 8.56, "electron_affinity": 3.27}, "gap": 5.29}}, "r²SCAN+rVV10_sites": [{"what": "Ga", "depth_under_the_top_layer_A": 2.56, "coordination": 3.9, "bond_A": 1.854, "bader_charge_e": 1.91}, {"what": "Ga", "depth_under_the_top_layer_A": 2.14, "distances_to_those_before_A": [3.28], "coordination": 5.6, "bond_A": 1.98, "bader_charge_e": 1.99}, {"what": "O vacancy", "depth_under_the_top_layer_A": 3.74, "distances_to_those_before_A": [2.55, 2.79]}]}, "in the middle": {"search": "PET-MAD relaxed 856 starts, of which 333 left the phase, and r²SCAN+rVV10 relaxed 6. Of PET-MAD's starts, 31 came from the forms that like dopants or hosts take. The others ended -0.06 (out of the phase), +0.10, +0.17 (out of the phase), +0.19 and +0.22 eV from this one.", "r²SCAN+rVV10_change_in_the_bonds_far_from_them_A": 0.14, "that_change_in_each_layer_from_the_top_A": [0.03, 0.06, 0.31, 0.54, 0.32, 0.24], "solution_energy_eV_per_Ga": {"r²SCAN+rVV10": 0.955, "r²SCAN": 0.929, "PBEsol": 0.884, "LDA": 0.961, "one-shot HSE06": 0.935, "methods_agree_on_the_sign": "yes"}, "change_from_the_undoped_film_in_the_top's_vacuum_over_the_bottom's_eV": {"r²SCAN+rVV10": 0.07, "r²SCAN": 0.06, "PBEsol": 0.05, "LDA": 0.06}, "the_film's_own_edges_eV": {"r²SCAN+rVV10": {"top": {"ionisation_energy": 8.09, "electron_affinity": 3.92}, "bottom": {"ionisation_energy": 8.02, "electron_affinity": 3.86}, "gap": 4.16}, "one-shot HSE06": {"top": {"ionisation_energy": 8.84, "electron_affinity": 3.46}, "bottom": {"ionisation_energy": 8.77, "electron_affinity": 3.4}, "gap": 5.37}}, "r²SCAN+rVV10_sites": [{"what": "Ga", "depth_under_the_top_layer_A": 7.82, "coordination": 4.3, "bond_A": 1.907, "bader_charge_e": 1.94}, {"what": "Ga", "depth_under_the_top_layer_A": 5.19, "distances_to_those_before_A": [3.43], "coordination": 4.2, "bond_A": 1.911, "bader_charge_e": 1.95}, {"what": "O vacancy", "depth_under_the_top_layer_A": 7.09, "distances_to_those_before_A": [2.1, 2.18]}]}}, "r²SCAN+rVV10_structure_with_the_dopants_in_the_top_layer": {"cell_A": [[10.259, 0.0, 0.0], [0.0, 5.234, 0.0], [0.0, 0.0, 29.3]], "fractional_positions": {"O": "0.7272 0.7293 0.7608; 0.9807 0.1643 0.7552; 0.4867 0.2593 0.7514; 0.9703 0.6607 0.7022; 0.4774 0.7669 0.7002; 0.2438 0.3570 0.6976; 0.7394 0.2433 0.6905; 0.2549 0.8793 0.6748; 0.7328 0.7511 0.6703; 0.9964 0.2216 0.6619; 0.4923 0.2814 0.6616; 0.4894 0.7845 0.6112; 0.9920 0.7614 0.6102; 0.2804 0.2660 0.5985; 0.7842 0.2300 0.5980; 0.2495 0.7485 0.5864; 0.7529 0.7252 0.5833; 0.5518 0.1975 0.5704; 0.0457 0.2001 0.5680; 0.5242 0.6982 0.5218; 0.0246 0.6989 0.5213; 0.3266 0.2421 0.5073; 0.8249 0.2383 0.5067; 0.2882 0.7484 0.4969; 0.7896 0.7467 0.4935; 0.0934 0.2918 0.4786; 0.5901 0.2842 0.4785; 0.0637 0.7849 0.4305; 0.5708 0.7743 0.4301; 0.8653 0.2453 0.4173; 0.3669 0.2374 0.4172; 0.3279 0.7309 0.4082; 0.8305 0.7428 0.4029; 0.1286 0.1980 0.3889; 0.6274 0.2166 0.3875; 0.1295 0.7285 0.3370; 0.6275 0.7813 0.3332; 0.8959 0.2535 0.3306; 0.3827 0.1751 0.3279; 0.3874 0.6848 0.3231; 0.8835 0.7593 0.3121; 0.1658 0.2771 0.2956; 0.6591 0.3311 0.2936; 0.1108 0.7742 0.2461; 0.3989 0.8327 0.2412; 0.6780 0.8245 0.2399; 0.9075 0.2786 0.2392", "Zr": "0.8489 0.9428 0.7257; 0.6068 0.5066 0.7238; 0.3544 0.5726 0.6463; 0.8661 0.5144 0.6404; 0.6323 0.0342 0.6327; 0.1343 0.0286 0.6266; 0.4012 0.9540 0.5525; 0.8957 0.9432 0.5509; 0.1761 0.4540 0.5402; 0.6750 0.4475 0.5395; 0.4376 0.5338 0.4624; 0.9393 0.5316 0.4610; 0.2150 0.0294 0.4499; 0.7173 0.0376 0.4484; 0.4764 0.9472 0.3730; 0.9820 0.9517 0.3701; 0.2622 0.4343 0.3592; 0.7473 0.4734 0.3581; 0.2559 0.9238 0.2828; 0.0161 0.5074 0.2782; 0.7909 0.0611 0.2740; 0.5429 0.6439 0.2733", "Ga": "0.0701 0.3713 0.7168; 0.3864 0.0893 0.7083"}}, "notes_on_the_results": {"doubts": ["The film with the dopants in the second layer is only metastable. Another, in which the bonds far from them change by 0.40 Å, lies 0.28 eV a cell lower in r²SCAN+rVV10. No barrier towards the lower film was calculated, so this one may only rest on a shoulder on the way there.", "The film with the dopants in the middle is only metastable. Another, in which the bonds far from them change by 0.25 Å, lies 0.06 eV a cell lower in r²SCAN+rVV10. No barrier towards the lower film was calculated, so this one may only rest on a shoulder on the way there.", "The undoped film may have such a lower form too, whether or not its own record has found one, so this doesn't show that the dopants cause it."]}, "run_times": ["a crystal's r²SCAN+rVV10 relaxation in VASP, with steps from PET-MAD, 11 runs (10 to 24 atoms): 274 to 1,537 s each on 16 vCPUs (AMD EPYC, Intel Xeon).", "a search of the faces with the learned potential PET-MAD, 4 runs (36 to 72 atoms): 185 to 308 s each on 16 vCPUs (AMD EPYC, Intel Xeon).", "a film's r²SCAN+rVV10 relaxation in VASP, with steps from PET-MAD, 17 runs (36 to 72 atoms): 556 to 2,232 s each on 16 vCPUs (AMD EPYC, Intel Xeon).", "a crystal's r²SCAN+rVV10 relaxation in VASP, with steps from PET-MAD, 2 runs (12 atoms): 330 to 446 s each on 8 vCPUs (Intel Xeon).", "a search of the dopants' sites with the learned potential PET-MAD, 12 runs (71 atoms): 259 to 652 s each on 32 vCPUs (AMD EPYC, Intel Xeon).", "a search of the dopants' sites with the learned potential PET-MAD, 14 runs (71 atoms): 14 to 111 s each on 8 vCPUs (AMD EPYC, Intel Xeon).", "a film's single points in VASP, in r²SCAN+rVV10, r²SCAN, PBEsol and the LDA, with Bader's charges by critic2, 4 runs (71 to 72 atoms): 1,777 to 2,356 s each on 16 vCPUs (AMD EPYC, Intel Xeon).", "a film's one-shot HSE06 single point in VASP, after one in r²SCAN+rVV10, 4 runs (71 to 72 atoms): 1,160 to 1,305 s each on 16 vCPUs (AMD EPYC, Intel Xeon).", "a crystal's single points in VASP, in r²SCAN+rVV10, r²SCAN, PBEsol and the LDA, with Bader's charges by critic2 (24 atoms): 558 s on 8 vCPUs (AMD EPYC).", "a crystal's one-shot HSE06 single point in VASP, after one in r²SCAN+rVV10 (24 atoms): 138 s on 16 vCPUs (AMD EPYC).", "a crystal's single points in VASP, in r²SCAN+rVV10, r²SCAN, PBEsol and the LDA, with Bader's charges by critic2, 2 runs (10 to 12 atoms): 179 to 196 s each on 16 vCPUs (AMD EPYC).", "a crystal's one-shot HSE06 single point in VASP, after one in r²SCAN+rVV10, 2 runs (10 to 12 atoms): 197 to 215 s each on 8 vCPUs (AMD EPYC)."]}